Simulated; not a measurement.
{"formula": "SnSe2", "space_group": "I-42d", "property": "refractive index and optical absorption", "method": {"name": "r²SCAN+rVV10 by independent particles, moved to HSE06's gap, without excitons, local fields, phonons or spin–orbit coupling", "program": "dft", "known_error": "In our tests on 54 crystals with direct gaps over 1.2 eV, it missed the refractive index measured below the gap by 3% on average, while Abbe numbers were about a quarter too high, and absorption near the edge was often only half the measured."}, "notes": ["The onsets share the error of HSE06's gap. In our tests on 150 semiconductors to which it gave 1 to 4 eV, HSE06 missed the measured gap by 0.3 eV on average, and was up to about 1 eV too narrow in ionic ones.", "The remaining notes are on the crystal's structure and ground state.", "The gap in r²SCAN+rVV10 is typically 20 to 30% too narrow, by our tests."], "caution": "Some of these results are doubtful; see the notes after them.", "structure": {"cell": {"a": 5.818, "c": 10.801}, "sites": [["Sn", "4a", 0, 0, 0], ["Se", "8d", 0.2739, 0.25, 0.125]], "relaxed_in": "r²SCAN+rVV10", "starting_structure": "a calculated one from the Alexandria database"}, "values": {"refractive_index_at_long_wavelengths": 2.68, "electronic_permittivity": 7.17, "refractive_index_at_589_nm": 3.12, "refractive_index_at_589_nm_by_polarisation": {"across c": 3.09, "along c": 3.16}, "birefringence_at_long_wavelengths": 0.028, "birefringence_at_589_nm": 0.066, "abbe_number": null, "onset_of_direct_absorption_at_1_per_μm_eV": 2.12, "onset_above_band_gap_eV": 0.12, "onset_of_direct_absorption_at_10_per_μm_eV": 2.66, "direct_absorption_at_589_nm_per_μm": 0.93, "efficiency_of_an_ideal_solar_cell_0.5_μm_thick_by_direct_absorption_percent": 19.8}, "measured": ["Measured on SnSe2 (P-3m1): electronic permittivity 10.7 (in the basal plane, infrared reflectivity).", "Measured on SnSe2 (P-3m1): electronic permittivity 10.7 (in the basal plane).", "Measured on SnSe2 (P-3m1): electronic permittivity 9.4 (along c).", "Measured on SnSe2 (P-3m1): refractive index 3.26 (in the basal plane).", "Measured on SnSe2 (P-3m1): refractive index 2.88 (along c).", "Measured on SnSe2 (P-3m1): refractive index 2.88 (at 589 nm, least principal value).", "Measured on SnSe2 (P-3m1): refractive index 3.26 (at 589 nm, middle principal value).", "Measured on SnSe2 (CdI2 type, P-3m1): size of the birefringence 0.38 (single crystal, at 1000 nm)."], "ground_state": {"method": "r²SCAN+rVV10", "program": "dft", "energy_above_hull_meV_per_atom": 67, "magnetic_order": "none"}, "notes_on_the_results": {"notes": ["Every transition is moved up by 0.51 eV, which makes the least direct gap 2.00 eV, as in HSE06. That is also its band gap.", "The transition across r²SCAN+rVV10's least direct gap, at Γ, is allowed: its Kane energy 2|p|²/m is 2.35 eV, as a mean over polarisations (0.00 across c and 7.0 along c).", "Some polarisation reaches 1 per μm at 2.02 eV, and at 2.20 eV all of them do, a spread of 0.18 eV. By axis, it is first reached at 2.20 eV across c and 2.02 eV along c.", "Up to 9 eV, the mean ε₂, smoothed, has peaks of 8.3 at 3.0 eV and 12 at 5.5 eV.", "Light of 589 nm lies above the direct gap, so the index there is the real part of a complex one, which we haven't tested and which can change fast with the wavelength. The mean index rises by 0.4371 from 656 to 486 nm, for an Abbe number of 4.8, which doesn't count, since the crystal absorbs at or near those wavelengths.", "Sunlight (AM1.5G) offers 14.6 mA/cm² above the band gap of 2.00 eV, of which a film 500 nm thick on a mirror, with no reflection at its front, absorbs 12.7. With only the radiative loss of a perfect absorber with that gap, a film's efficiency would be 19.8%.", "Spin–orbit coupling, which is left out, narrows the least direct gap by 0.10 eV, and may move the onsets by as much.", "The remaining notes are on the crystal's structure and ground state.", "The crystal lies 67 meV per atom above another structure of this formula, a measured one (COD 1548807) in space group P-3m1."]}, "run_times": {"this_property": ["HSE06 single point with band energies (6 atoms, 75 k-points, bands at 3 k-points): 24 s on 16 vCPUs (AMD EPYC).", "r²SCAN+rVV10 single point with independent-particle optics, 2 runs (6 atoms, 5×5×5 k-mesh): 20 s (1 k-point for the optics, 11 empty bands) and 84 s (33 empty bands) on 4 vCPUs (AMD EPYC).", "Together these used 13 vCPU-minutes."]}}